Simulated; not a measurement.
{"formula": "K2Np3O8(SeO3)2", "space_group": "P-1", "property": "orbital make-up of the electronic states", "method": {"name": "r²SCAN+U (U = 1 eV on Np), with Löwdin's projections of the states", "program": "dft", "known_error": "We haven't tested it with a U on an f shell, and without a U another choice of orbitals often changes a share by 10 to 60% of itself, and typically moves a centre by 0.1 eV, or by 0.3 for an early metal's d and 0.7 for a metal's p."}, "notes": ["The DFT code projects the states on free atoms' orbitals, made orthogonal by Löwdin's method, and our own script averages over energy, so counts and shares are approximate.", "A shell's centre is the mean energy of the middle 80% of its filled states, over all its element's atoms, and its marks are the means around their 10% and 90% points. Its count includes its share of the bonds, so a formally empty shell has one too.", "What a shell has below the lowest energy that is counted, as in the 2s bands of N, O and F, is left out, so its count can be short.", "Energies are from the valence-band top, and states are counted down to −12 eV, or −17 for K 3p. A shell may have gaps between its marks, so its centre is a mean and needn't be a level. Weight in a distant band can pull a mark far out, and the centre too.", "The U lowers the filled states of the shell that it acts on and raises the empty ones, so these figures depend on its size.", "In reality the 5f states of Np are much changed by spin–orbit coupling and by correlation, which are left out, so their figures are only a rough guide.", "The shares of the highest filled and the lowest empty state are means over any states that are degenerate with them. Those within 0.3 eV can differ, since a flatter band nearby can outweigh that state.", "The rest of the states lies in shells that aren't named, such as most elements' outer s, or in no orbital, as between the atoms. Most metals' empty p shells aren't projected on, so their neighbours' counts and shares take in part of that weight.", "The d shell of Np is wide enough to take in part of the neighbours' states, so its weight in the filled states can be too high.", "These states are calculated without spin–orbit coupling, which would split Se 4p.", "The remaining notes are on the crystal's structure and ground state.", "The ground state's moments on neptunium are the spins alone, without the orbital moments that spin–orbit coupling brings. The real moments on neptunium, and their order, may be quite different, or they may vanish.", "With spin–orbit coupling a gap in r²SCAN+U is usually too narrow, so it needn't be nearer the real one than the gap without.", "r²SCAN+U can choose the wrong magnetic order, or give one to a crystal that really has none."], "caution": "The crystal's structure or ground state is in some doubt; see the notes after the results.", "values": {"filled_shells": {"K 3p": {"electrons_per_atom": 6.0, "centre_eV": -11.43, "lower_mark_eV": -11.7, "upper_mark_eV": -11.3}, "Np 6d": {"electrons_per_atom": 1.6, "centre_eV": -3.48, "lower_mark_eV": -5.3, "upper_mark_eV": -2.3}, "Np 5f": {"electrons_per_atom": 3.6, "centre_eV": -1.61, "lower_mark_eV": -3.0, "upper_mark_eV": -0.1}, "Se 4p": {"electrons_per_atom": 2.1, "centre_eV": -4.84, "lower_mark_eV": -6.2, "upper_mark_eV": -1.3}, "O 2p": {"electrons_per_atom": 4.6, "centre_eV": -2.54, "lower_mark_eV": -5.0, "upper_mark_eV": -0.8}}, "shares_within_0.3_eV_of_the_valence_band_top_percent": {"Np 5f": 73, "O 2p": 23, "Se 4p": 1, "the rest": 2}, "shares_within_0.3_eV_of_the_conduction_band_bottom_percent": {"Np 5f": 89, "O 2p": 7, "Np 6d": 1, "Se 4p": 1, "the rest": 2}, "shares_of_the_highest_filled_state_percent": {"Np 5f": 69, "O 2p": 28, "Se 4p": 1, "the rest": 2}, "shares_of_the_lowest_empty_state_percent": {"Np 5f": 94, "O 2p": 4, "Se 4p": 1, "the rest": 1}, "other_spins_edge_below_the_valence_band_top_eV": 0.0, "other_spins_edge_above_the_conduction_band_bottom_eV": 0.18, "top_and_bottom_have_opposite_spins": false}, "structure": {"cell": {"a": 7.014, "b": 6.882, "c": 8.16, "alpha": 105.43, "beta": 102.3, "gamma": 101.13}, "sites": [["K", "2i", 0.289, 0.6221, 0.1559], ["Np", "1a", 0, 0, 0], ["Np", "2i", 0.4088, 0.8203, 0.7711], ["Se", "2i", 0.1604, 0.3152, 0.4434], ["O", "2i", 0.0452, 0.7267, 0.7305], ["O", "2i", 0.0515, 0.2195, 0.9242], ["O", "2i", 0.271, 0.571, 0.4808], ["O", "2i", 0.3128, 0.9705, 0.0134], ["O", "2i", 0.2841, 0.1883, 0.3104], ["O", "2i", 0.3875, 0.0287, 0.6847], ["O", "2i", 0.4258, 0.6051, 0.8513]], "relaxed_in": "r²SCAN+U (U = 1 eV on Np)", "starting_structure": "a guess, made by putting other elements into another crystal's structure, and relaxing or resizing it with learned potentials"}, "ground_state": {"method": "r²SCAN+U", "program": "dft", "energy_above_hull_meV_per_atom": 0, "magnetic_order": "ferrimagnetic", "kind_of_order_is_decided_in_this_method": false}, "notes_on_the_results": {"notes": ["The highest energy at which K 3p holds most of the states is −11.18 eV, and the next band begins 0.35 eV above that.", "The remaining notes are on the crystal's structure and ground state.", "The crystal's relaxation moved far from the starting structure.", "The magnetic order is undecided, since the lowest states are too close to rank with confidence.", "The electrons with a U may settle in several states, and this is the lowest that a search found in this cell."]}, "run_times": {"this_property": ["r²SCAN+U single point with density of states (21 atoms, 4×4×4 k-mesh, 648-point k-mesh for the density of states, spin-polarised): 9.4 min on 16 vCPUs (Intel Xeon)."]}}